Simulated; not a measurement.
{"material": "amorphous Mo₇₂Ti₁₆Si₁₂", "nominal_atomic_percent": {"Mo": 72.0, "Si": 12.0, "Ti": 16.0}, "how_its_cells_were_made": "The learned potential PET-MAD-S 1.6 cooled 6 melts of about 100 atoms (starting temperature 2500 K) at 27 to 84 K/ps, with its pressure corrected to DFT's, to 45% of their starting temperature, and then to 300 K in a few ps. VASP, in r²SCAN at one k-point, without spin, then relaxed each glass's atoms and volume at 0 K. So fast a quench leaves more disorder than a real glass has, and the composition may really crystallise or unmix.", "cell": "Number 1 of 6. One cell's values scatter about the glass's.", "atoms_in_the_cell": {"Mo": 72, "Si": 12, "Ti": 16}, "structure": {"method": "A learned potential's quench, relaxed in r²SCAN by VASP.", "cubic_cell_side_angstrom": 11.651, "positions_angstrom": {"Mo": [[6.5, 9.79, 5.42], [1.75, 8.28, 0.28], [1.62, 7.57, 7.6], [2.54, 9.45, 2.72], [3.72, 6.5, 6.07], [7.77, 0.25, 10.18], [10.82, 8.49, 3.85], [10.9, 7.86, 11.23], [0.04, 9.82, 1.63], [8.31, 7.54, 10.58], [8.71, 9.48, 2.96], [1.81, 3.54, 9.22], [5.84, 6.47, 1.18], [7.97, 3.84, 4.55], [3.9, 1.9, 9.88], [3.8, 3.84, 7.62], [11.33, 6.45, 5.93], [5.41, 5.6, 3.6], [7.45, 7.98, 7.94], [6.59, 9.39, 10.26], [5.29, 2.93, 3.63], [6.9, 11.21, 1.2], [4.56, 8.77, 0.47], [1.02, 6.4, 9.83], [4.4, 4.2, 10.93], [5.69, 6.86, 10.07], [8.67, 0.81, 7.71], [6.65, 2.24, 11.3], [3.23, 8.56, 9.81], [6.77, 10.62, 7.82], [0.37, 2.6, 1.8], [8.68, 5.69, 6.2], [9.32, 9.75, 8.81], [10.06, 3.04, 3.14], [9.56, 1.47, 5.2], [2.21, 2.38, 0.11], [5.64, 1.54, 7.97], [3.57, 9.09, 5.15], [10.52, 4.76, 1.11], [3.04, 6.92, 2.49], [6.13, 7.21, 5.49], [3.84, 2.14, 5.54], [5.86, 4.17, 6.08], [3.42, 4.48, 1.74], [10.95, 4.85, 8.08], [0.05, 0.47, 0.28], [4.51, 1.68, 1.25], [7.38, 1.93, 2.54], [1.77, 0.27, 2.34], [4.55, 11.35, 6.55], [0.68, 1.94, 4.74], [5.21, 11.44, 10.81], [4.95, 0.13, 3.76], [1.51, 7.37, 4.59], [9.95, 5.88, 3.72], [9.08, 10.68, 5.58], [8.09, 5.46, 8.64], [3.24, 4.61, 4.59], [7.96, 4.6, 2.14], [3.42, 6.03, 8.85], [9.26, 1.86, 0.54], [2.07, 10.09, 7.16], [1.34, 5.19, 0.45], [11.38, 3.16, 10.6], [1.16, 0.84, 9.51], [3.55, 11.03, 8.95], [7.64, 7.21, 3.43], [10.27, 0.53, 9.81], [9.15, 7.09, 1.3], [10.2, 7.3, 8.46], [2.59, 11.0, 11.5], [11.29, 11.53, 7.29]], "Si": [[7.48, 11.44, 3.7], [4.33, 10.9, 1.62], [3.51, 6.5, 11.54], [10.03, 5.46, 10.36], [10.68, 3.95, 5.48], [5.81, 3.88, 1.33], [2.61, 11.57, 4.86], [2.7, 2.48, 3.12], [5.69, 6.09, 7.71], [8.09, 3.2, 7.09], [0.27, 6.98, 2.03], [7.18, 8.68, 1.04]], "Ti": [[10.09, 0.23, 2.63], [4.72, 8.57, 7.65], [6.8, 1.33, 5.63], [11.28, 9.09, 6.71], [11.09, 2.35, 7.62], [8.95, 8.15, 5.73], [7.58, 4.89, 11.28], [0.45, 9.64, 9.63], [2.18, 1.36, 7.21], [8.86, 3.01, 9.56], [6.08, 3.9, 9.05], [9.37, 10.11, 0.16], [0.2, 10.86, 4.62], [1.47, 4.32, 6.47], [5.47, 8.93, 3.05], [0.8, 4.75, 3.44]]}}, "density": {"method": "The volume that VASP's r²SCAN gave after the learned potential's quench.", "known_error": "Against 31 measured amorphous metals it was 3% high on average, and its root-mean-square error in a change was 9%.", "g_per_cm3": 8.41}, "resistivity": {"method": "Calculated by the Kubo–Greenwood formula, in r²SCAN without spin, by our plane-wave PAW DFT code, at 500 eV on a shifted 3×3×3 mesh. The formula's delta function is broadened to a half-width of 0.1 eV at 1/e of its height. The conductivity is averaged over the axes. The structure is VASP's relaxed one, with no thermal motion, so the temperature enters only by the Fermi function. Spin–orbit coupling, localisation beyond the cell, and a real sample's impurities, voids and surfaces are left out.", "known_error": "It narrowly missed our bar on 93 measured amorphous metals with under 40% of Mn, Fe and Co. It was about 10% low on average, and the root-mean-square error of the logarithm was 26% (32% among films), against 53% for one constant. By a split made afterwards, the 71 that are based on transition metals give 21% against 28%, with 83% of clearly different pairs in the right order, where our bar is 85%. All ten that measure over 300 µΩ cm came out at 0.4 to 0.7 of that. Only one of the 93 held nitrogen, and none was a boride or phosphide of an early transition metal.", "cautions": ["Some of these results are doubtful; see the notes after them."], "at_300_k_microohm_cm": 135.0, "at_other_broadenings_microohm_cm": {"0.05 eV": 134.0, "0.2 eV": 128.0, "0.4 eV": 122.0}, "notes_on_the_results": {"cautions": ["In this cell, the program found no broadening at which the conductivity is level at 300 K.", "Among the checked alloys that were calculated at 100 to 200 µΩ cm, one constant did as well as this method (22%), so a small difference from another such alloy may not be real."]}}, "density_of_states": {"method": "Our sums over the same levels, in r²SCAN without spin, by our plane-wave PAW DFT code, each broadened by exp(−x²/s²) with s = 0.15 eV, and counting both spins.", "known_error": "It wasn't checked against measurements. A measured Sommerfeld coefficient is larger than the bare one, by the electrons' coupling to vibrations and spins.", "at_the_fermi_level_per_ev_and_atom": 0.77}, "run_times": ["r²SCAN ground state and Kubo–Greenwood sums in our DFT code (100 atoms): 317 s on 16 vCPUs (AMD EPYC)."]}